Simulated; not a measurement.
{"material": "amorphous SiO₂/largely crystalline HfO₂ with an oxide layer of Pb", "family": "dipole layers between amorphous silica and largely crystalline hafnia", "design": {"dopant": "Pb", "codopant": null, "share": 50}, "added_cations_1e14_per_cm2": {"Pb": 7.26}, "method": "Learned potentials made this structure. NEP89 quenched the two films, and PET-MAD relaxed them, and then, with every mass set to 25 u, melted the middle of the stack at 5000 K, held it at 3200 K for 4.5 ps, cooled it to 1400 K in 9 ps and then to 100 K, and relaxed it. r²SCAN at 500 eV (PAW, Γ point, dipole correction) then relaxed it for up to 12 steps, towards 0.12 eV/Å. Atoms tagged 0 stayed where the potentials put them, and those tagged 2 moved as one body. The undoped stacks' and crystalline oxides' values were calculated beforehand in the DFT code, with the same PAW files. A threshold shift is the vacuum step of a blank, which is the same stack with a layer of HfO₂, less this stack's.", "check_against_measurements": "This method missed its check: for six elements, differences between mean shifts were 0.32 V off, where 0.25 was allowed and predicting no change gives 0.44. That supports a large change's direction, and not its size. The other quantities are unchecked. No measured shift was compared for Pb.", "limits": "There is no silicon channel, gate metal or fixed charge, and the layer was put at the interface by hand. The potentials have no explicit long-range electrostatics. PET-MAD's energies favour large dipoles more than r²SCAN's do, so it probably exaggerates differences between layers. The slab's free faces can set its gap. The melt's height is fixed by an assumed volume for each oxide, which the added thickness mostly repeats.", "note": "This is one small glass. Its step scatters from glass to glass by 0.6 to 1.2 V, depending on the layer, so only the mean of many is a prediction. A state's shares are as the DFT code divides it among the atoms, and another division would give other shares.", "zero_of_the_shifts": "The blank only adds HfO₂ to HfO₂, which should shift nothing, yet its vacuum step lies 0.26 ± 0.05 V from that of the stack with no layer, for an unknown cause. So the zero of these shifts is unsure by about that much, and those from the blank were mostly more negative than the measured ones.", "threshold_shift_of_all_cells_V": {"mean": -0.876, "standard_error": 0.071, "cells": 128, "mean_from_the_stack_with_no_layer": -0.611}, "r2SCAN": {"vacuum_step_hafnia_less_silica_eV": -1.027, "slab_gap_eV": 2.683, "highest_filled_state_shares": {"O": 0.74, "Si": 0.0, "Hf": 0.05, "Pb": 0.22}, "lowest_empty_state_shares": {"O": 0.38, "Si": 0.02, "Hf": 0.03, "Pb": 0.58}, "threshold_shift_V": -0.565, "largest_force_left_eV_per_angstrom": 0.095, "dopants": {"Pb": {"effective_coordination_number": 3.8, "oxygen_bond_angstrom": 2.369, "share_of_its_oxygens_on_Si": 0.23, "share_of_its_oxygens_on_Hf": 0.81}}, "Si_O_Si_bridges": 44, "oxygens_on_one_Si": 8, "O_O_bonds": 0}, "structure_from_the_learned_potentials": {"cell_angstrom": [10.5, 10.5, 29.0], "elements": "O O O Si O Si O Si O O O Si Si O Si O Si O O Si O O O Si Si O O O Si Si O Si O Si O Si O Si O Si O O Si O Si O O O O Si O O O O O O O O O O Si O Si O Si O O O O O Si O O O O O Hf O Hf Hf Hf Hf O O O O Hf O O Hf O O Hf O O Hf O O Hf O O O Hf O O O O Hf O Hf Hf O O O Hf O Hf O Hf O Hf O O Hf O O O O O O O O O O Hf Hf O Hf O Hf O O Hf O O Pb O Pb Pb O O O Pb O Pb O Pb Pb Pb O", "tags": "0001011001011100000101101101110001101010100110110100101011000011010100011111211122112121222222122211211121212212221112121112222121121121221221121111111111111111", "positions_angstrom": [[5.747, 2.725, 7.418], [1.735, 3.892, 5.449], [0.318, 4.396, 7.596], [6.102, 3.256, 8.893], [6.294, 5.914, 7.278], [3.47, 3.678, 10.316], [2.092, 3.797, 9.455], [0.259, 4.372, 5.968], [9.318, 0.576, 5.188], [9.881, 2.888, 15.031], [5.131, 6.697, 5.182], [0.454, 8.538, 11.632], [0.922, 4.842, 9.058], [3.822, 2.101, 10.727], [8.843, 1.992, 5.848], [10.344, 5.91, 5.565], [7.461, 5.685, 8.38], [9.013, 8.357, 5.828], [1.593, 8.544, 7.552], [6.522, 9.433, 10.736], [6.5, 4.325, 5.227], [5.704, 8.931, 9.449], [1.754, 8.729, 12.551], [5.953, 2.95, 5.829], [1.694, 7.903, 9.019], [6.875, 8.136, 11.684], [3.918, 0.04, 8.414], [10.361, 4.985, 10.328], [9.906, 5.555, 11.799], [4.286, 8.972, 8.716], [9.634, 3.344, 5.358], [9.035, 6.769, 6.03], [1.346, 0.962, 8.22], [10.264, 4.467, 14.737], [5.68, 2.503, 12.548], [6.416, 5.857, 5.649], [0.593, 8.504, 10.017], [2.049, 9.017, 6.069], [6.336, 2.061, 9.966], [10.226, 0.905, 8.251], [7.087, 6.439, 9.754], [4.352, 7.884, 7.521], [3.193, 3.701, 6.177], [1.588, 6.312, 8.895], [6.946, 6.492, 11.377], [0.735, 9.336, 5.212], [3.125, 8.352, 9.692], [8.269, 5.644, 11.89], [9.304, 1.963, 7.417], [5.332, 1.664, 11.208], [8.743, 6.346, 7.602], [9.842, 10.011, 7.524], [9.901, 9.733, 11.93], [4.4, 3.028, 5.264], [7.892, 10.106, 10.303], [3.531, 5.275, 6.658], [4.817, 4.115, 9.443], [5.686, 5.896, 12.142], [7.236, 1.981, 5.513], [2.794, 10.474, 6.177], [9.833, 9.723, 5.924], [7.792, 6.409, 5.074], [9.095, 0.389, 11.066], [8.602, 1.434, 12.153], [3.943, 6.858, 6.285], [9.927, 1.02, 9.834], [7.516, 4.09, 8.697], [10.38, 7.075, 12.079], [2.828, 7.73, 5.471], [3.059, 2.506, 7.3], [2.815, 0.906, 7.529], [5.552, 0.043, 11.493], [2.489, 0.504, 19.672], [0.375, 2.829, 18.045], [1.051, 10.181, 15.697], [6.15, 5.589, 15.89], [0.575, 5.673, 23.496], [3.548, 5.475, 16.944], [7.878, 6.657, 16.235], [0.787, 1.653, 19.783], [2.326, 8.338, 22.391], [7.573, 5.674, 23.496], [8.115, 10.476, 19.022], [9.312, 8.09, 20.209], [7.575, 6.926, 21.912], [5.778, 2.939, 20.322], [9.324, 8.337, 22.394], [9.274, 5.543, 20.186], [7.572, 4.202, 22.108], [5.821, 3.086, 22.398], [0.573, 9.452, 22.108], [9.322, 4.526, 23.923], [7.575, 0.422, 23.502], [7.572, 1.676, 21.92], [2.193, 2.966, 20.34], [0.574, 0.421, 23.502], [5.828, 9.774, 23.923], [2.324, 4.524, 23.925], [0.273, 1.431, 16.28], [0.273, 0.338, 18.235], [7.576, 9.455, 22.104], [5.914, 8.187, 20.278], [7.665, 6.807, 19.714], [3.602, 3.017, 18.178], [5.819, 1.718, 23.874], [0.419, 8.118, 18.093], [2.322, 6.966, 23.863], [0.482, 6.892, 19.717], [5.824, 6.969, 23.865], [4.072, 5.674, 23.494], [2.071, 4.091, 17.185], [4.07, 4.201, 22.105], [9.322, 9.773, 23.926], [9.325, 1.716, 23.874], [4.674, 6.919, 16.092], [8.996, 5.42, 15.115], [7.372, 1.649, 19.769], [2.321, 1.714, 23.876], [9.307, 9.398, 17.78], [5.821, 4.528, 23.92], [3.995, 1.924, 19.775], [3.537, 7.504, 14.601], [7.845, 2.887, 18.299], [2.322, 3.084, 22.4], [0.573, 6.925, 21.91], [4.074, 6.926, 21.91], [2.326, 9.772, 23.921], [1.957, 2.421, 16.083], [9.326, 6.967, 23.868], [5.805, 5.747, 19.4], [2.383, 7.663, 20.098], [0.574, 1.674, 21.918], [9.185, 8.223, 15.836], [4.502, 7.94, 17.862], [9.322, 3.086, 22.399], [4.397, 7.104, 19.717], [4.071, 1.675, 21.918], [5.826, 8.338, 22.391], [0.804, 5.262, 18.539], [4.076, 0.421, 23.501], [4.078, 9.454, 22.107], [9.405, 2.659, 20.277], [9.416, 4.141, 18.752], [0.574, 4.201, 22.108], [1.067, 4.939, 15.545], [3.924, 8.06, 12.503], [8.847, 0.296, 16.331], [4.485, 4.38, 13.357], [7.978, 9.645, 14.594], [8.18, 5.571, 17.935], [10.36, 4.598, 13.041], [6.43, 8.071, 15.552], [6.088, 9.786, 17.643], [7.683, 8.007, 18.013], [2.247, 9.565, 17.867], [5.536, 0.712, 19.255], [7.892, 3.101, 13.275], [5.745, 4.057, 17.72], [1.029, 8.06, 14.922], [3.253, 4.573, 11.62]]}, "structure_after_r2SCAN": {"cell_angstrom": [10.5, 10.5, 29.0], "elements": "O O O Si O Si O Si O O O Si Si O Si O Si O O Si O O O Si Si O O O Si Si O Si O Si O Si O Si O Si O O Si O Si O O O O Si O O O O O O O O O O Si O Si O Si O O O O O Si O O O O O Hf O Hf Hf Hf Hf O O O O Hf O O Hf O O Hf O O Hf O O Hf O O O Hf O O O O Hf O Hf Hf O O O Hf O Hf O Hf O Hf O O Hf O O O O O O O O O O Hf Hf O Hf O Hf O O Hf O O Pb O Pb Pb O O O Pb O Pb O Pb Pb Pb O", "tags": "0001011001011100000101101101110001101010100110110100101011000011010100011111211122112121222222122211211121212212221112121112222121121121221221121111111111111111", "positions_angstrom": [[5.747, 2.725, 7.418], [1.735, 3.892, 5.449], [0.318, 4.396, 7.596], [6.099, 3.262, 8.892], [6.294, 5.914, 7.278], [3.469, 3.698, 10.318], [2.081, 3.804, 9.463], [0.259, 4.372, 5.968], [9.318, 0.576, 5.188], [10.08, 2.973, 14.819], [5.131, 6.697, 5.182], [0.434, 8.558, 11.587], [0.934, 4.859, 9.035], [3.829, 2.131, 10.754], [8.843, 1.992, 5.848], [10.344, 5.91, 5.565], [7.461, 5.685, 8.38], [9.013, 8.357, 5.828], [1.593, 8.544, 7.552], [6.541, 9.468, 10.725], [6.5, 4.325, 5.227], [5.719, 8.962, 9.437], [1.762, 8.66, 12.465], [5.953, 2.95, 5.829], [1.699, 7.906, 9.012], [6.908, 8.156, 11.646], [3.918, 0.04, 8.414], [10.297, 5.06, 10.204], [9.872, 5.601, 11.684], [4.296, 8.979, 8.708], [9.634, 3.344, 5.358], [9.035, 6.769, 6.03], [1.346, 0.962, 8.22], [10.501, 4.525, 14.488], [5.721, 2.552, 12.538], [6.416, 5.857, 5.649], [0.575, 8.518, 9.971], [2.049, 9.017, 6.069], [6.33, 2.066, 9.956], [10.226, 0.905, 8.251], [7.066, 6.45, 9.735], [4.352, 7.884, 7.521], [3.193, 3.701, 6.177], [1.636, 6.315, 8.88], [6.931, 6.505, 11.359], [0.735, 9.336, 5.212], [3.128, 8.363, 9.673], [8.236, 5.612, 11.848], [9.304, 1.963, 7.417], [5.347, 1.697, 11.222], [8.743, 6.346, 7.602], [9.842, 10.011, 7.524], [9.938, 9.802, 11.907], [4.4, 3.028, 5.264], [7.909, 10.152, 10.305], [3.531, 5.275, 6.658], [4.81, 4.121, 9.424], [5.663, 5.941, 12.129], [7.236, 1.981, 5.513], [2.794, 10.474, 6.177], [9.833, 9.723, 5.924], [7.792, 6.409, 5.074], [9.11, 0.452, 11.057], [8.629, 1.518, 12.124], [3.943, 6.858, 6.285], [9.94, 1.063, 9.823], [7.516, 4.09, 8.697], [10.248, 7.139, 11.996], [2.828, 7.73, 5.471], [3.059, 2.506, 7.3], [2.815, 0.906, 7.529], [5.572, 0.071, 11.49], [2.773, 0.648, 19.356], [0.668, 2.944, 17.706], [1.298, 10.232, 15.474], [6.394, 5.666, 15.584], [0.866, 5.825, 23.129], [3.806, 5.609, 16.744], [8.099, 6.775, 15.924], [1.083, 1.8, 19.449], [2.618, 8.49, 22.024], [7.865, 5.826, 23.129], [8.366, 10.597, 18.682], [9.601, 8.24, 19.816], [7.867, 7.078, 21.545], [6.07, 3.078, 19.943], [9.616, 8.489, 22.027], [9.56, 5.678, 19.841], [7.864, 4.354, 21.741], [6.113, 3.238, 22.031], [0.865, 9.604, 21.741], [9.614, 4.678, 23.556], [7.867, 0.573, 23.135], [7.864, 1.827, 21.553], [2.492, 3.13, 19.967], [0.866, 0.572, 23.135], [6.12, 9.926, 23.556], [2.616, 4.676, 23.558], [0.542, 1.507, 15.999], [0.529, 0.442, 17.967], [7.868, 9.607, 21.738], [6.2, 8.308, 19.92], [7.931, 6.946, 19.368], [3.877, 3.064, 17.777], [6.111, 1.87, 23.507], [0.688, 8.208, 17.707], [2.614, 7.118, 23.496], [0.758, 7.015, 19.354], [6.116, 7.121, 23.499], [4.364, 5.826, 23.127], [2.351, 4.163, 16.866], [4.362, 4.352, 21.739], [9.614, 9.924, 23.559], [9.617, 1.868, 23.507], [4.93, 7.028, 15.824], [9.278, 5.514, 14.899], [7.67, 1.784, 19.412], [2.613, 1.866, 23.51], [9.572, 9.512, 17.465], [6.113, 4.68, 23.553], [4.288, 2.046, 19.415], [3.728, 7.524, 14.387], [8.148, 2.997, 17.926], [2.614, 3.235, 22.034], [0.865, 7.077, 21.544], [4.366, 7.078, 21.543], [2.618, 9.924, 23.554], [2.218, 2.496, 15.731], [9.618, 7.119, 23.501], [6.078, 5.878, 19.053], [2.654, 7.805, 19.725], [0.865, 1.826, 21.552], [9.395, 8.34, 15.496], [4.805, 8.123, 17.542], [9.614, 3.238, 22.032], [4.675, 7.23, 19.368], [4.363, 1.827, 21.552], [6.118, 8.49, 22.024], [1.071, 5.382, 18.174], [4.368, 0.573, 23.134], [4.37, 9.606, 21.74], [9.687, 2.811, 19.92], [9.698, 4.283, 18.403], [0.866, 4.352, 21.742], [1.365, 4.985, 15.194], [3.968, 8.062, 12.299], [9.114, 0.414, 16.019], [4.447, 4.377, 13.354], [8.16, 9.774, 14.288], [8.423, 5.699, 17.623], [10.468, 4.605, 12.812], [6.645, 8.154, 15.213], [6.365, 9.955, 17.261], [7.924, 8.14, 17.664], [2.542, 9.676, 17.569], [5.817, 0.826, 18.906], [7.953, 3.163, 13.323], [6.038, 4.16, 17.412], [1.204, 8.021, 14.861], [3.26, 4.636, 11.589]]}, "run_times": ["melt and quench of 2 cells with the learned potential PET-MAD, 64 runs (160 atoms): 1,930 to 5,071 s each on 4 vCPUs (AMD EPYC, Intel Xeon).", "r²SCAN relaxation, 128 runs (160 atoms): 90 to 915 s each on 16 vCPUs (AMD EPYC, Intel Xeon).", "HSE06 single point, 4 runs (160 atoms): 415 to 471 s each on 16 vCPUs (AMD EPYC)."]}